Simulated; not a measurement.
{"formula": "LaPd4In3", "space_group": "R-3m", "property": "plasma frequency and Fermi velocity", "method": {"name": "r²SCAN", "program": "The DFT code and BoltzTraP2 26.3.1", "known_error": "In our tests on 28 metals, its plasma frequencies missed the measured ones by 13% in the median and were mostly too high, most of all in the magnets Fe and FeSn, at 1.7 and 2.6 times the measured."}, "notes": ["BoltzTraP2 interpolated the bands from 1008 irreducible k-points. The sums over the Fermi surface are at 300 K, without spin–orbit coupling. The plasma frequency is Drude's, unscreened. All electrons are taken to have one mean free path λ, which isn't calculated. Correlations that make electrons heavier are left out."], "structure": {"cell": {"a": 4.564, "c": 26.839}, "sites": [["La", "3a", 0, 0, 0], ["Pd", "6c", 0, 0, 0.1332], ["Pd", "6c", 0, 0, 0.3995], ["In", "3b", 0, 0, 0.5], ["In", "6c", 0, 0, 0.2426]], "relaxed_in": "r²SCAN", "starting_structure": "a calculated one from the Alexandria database"}, "values": {"plasma_frequency_eV": 5.32, "rms_fermi_velocity_1e5_m_per_s": 6.7, "resistivity_times_mean_free_path_1e-16_ohm_m2": 12.4, "lowest_plasma_frequency_eV": 3.85, "highest_plasma_frequency_eV": 5.92, "resistivity_times_mean_free_path_along_best_axis_1e-16_ohm_m2": 10.0, "resistivity_times_mean_free_path_along_worst_axis_1e-16_ohm_m2": 24.0}, "ground_state": {"method": "r²SCAN", "program": "dft", "energy_above_hull_meV_per_atom": 64, "magnetic_order": "none"}, "notes_on_the_results": {"notes": ["The plasma frequency is 5.92 eV in the ab plane and 3.85 along c, with a root mean square of 5.32. On their own k-mesh, these sums have 0.49 states per eV and atom at the Fermi level.", "The resistivity times λ is 10.0 × 10⁻¹⁶ Ω m² in the ab plane and 24.0 along c, with a harmonic mean of 12.4."]}, "run_times": {"this_property": ["r²SCAN single point with band energies (8 atoms, 338 k-points, bands at 58 k-points): 24 s on 4 vCPUs (Intel Xeon).", "r²SCAN single point with band energies, 6 runs (8 atoms, 338 k-points): from 6 s (bands at 144 k-points) to 47 s (bands at 320 k-points) on 16 vCPUs, summing to 2.1 min.", "BoltzTraP2, band interpolation and Boltzmann transport, 4 runs (8 atoms, 6 bands): from 10 s (144 irreducible k-points) to 14 s (1,008 irreducible k-points) on 4 vCPUs (Intel Xeon), summing to 47 s.", "Together these used 38 vCPU-minutes."]}}